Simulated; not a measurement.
{"formula": "Ba2OF2", "space_group": "Ibam", "property": "spin–orbit splittings at the band edges", "method": {"name": "r²SCAN with spin–orbit coupling", "program": "dft", "known_error": "In our tests on 11 semiconductors with no atom heavier than tellurium, r²SCAN's split-off energies were typically 5% under the measured ones (in Carrier and Wei, arXiv:cond-mat/0403409), while its gaps are usually too narrow, and its spin splittings have had only one test against measurement (Sakano et al., arXiv:1205.3005)."}, "notes": ["The bands, and so the gap, were made self-consistent with spin–orbit coupling, with no atom moved.", "The crystal has an inversion, which with time reversal keeps every level twofold, so no band's spins are split.", "Coordinates of k are in the reciprocal axes of the conventional cell.", "The remaining notes are on the crystal's structure and ground state.", "The gap in r²SCAN is typically 20 to 30% too narrow, by our tests."], "structure": {"cell": {"a": 6.953, "b": 9.904, "c": 6.427}, "sites": [["Ba", "8j", 0.2278, 0.1088, 0], ["O", "4a", 0, 0, 0.25], ["F", "8j", 0.1135, 0.362, 0]], "relaxed_in": "r²SCAN", "starting_structure": "a calculated one from the Open Quantum Materials Database"}, "values": {"r²SCAN_gap_without_the_coupling_eV": 3.89, "r²SCAN_gap_with_the_coupling_eV": 3.89, "valence_top_at": "near k = (0.31, 0, 0)", "conduction_bottom_at": "Γ", "valence_spin_splitting_meV": 0, "valence_spin_splitting_coefficient_α_eV_Å": 0, "conduction_spin_splitting_meV": 0, "conduction_spin_splitting_coefficient_α_eV_Å": 0}, "ground_state": {"method": "r²SCAN", "program": "dft", "energy_above_hull_meV_per_atom": 96, "magnetic_order": "none"}, "notes_on_the_results": {"notes": ["Without the coupling, neither edge is a threefold level that lies clear of the other bands, so no split-off energy is given.", "The remaining notes are on the crystal's structure and ground state.", "Another structure of this formula, one from Alexandria in space group Ibam too but with its atoms arranged differently, lies 21 meV per atom below the crystal."]}, "run_times": {"this_property": ["r²SCAN+SOC single point with band energies (10 atoms, 48 k-points, with a search for the band edges over many further k-points): 16 s on 16 vCPUs (Intel Xeon)."]}}